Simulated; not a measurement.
{"formula": "YRuH5", "space_group": "Immm", "property": "Mössbauer parameters", "of": {"nucleus": "99Ru"}, "method": {"name": "r²SCAN", "program": "dft", "known_error": "In our tests its isomer shifts missed 11 measured ones by 0.06 mm/s on average, of a range of 1.9."}, "notes": ["The parameters are for atoms at rest. Velocities are for the γ ray of 89.4 keV. The coupling is eQVzz, for the excited level's tabulated quadrupole moment Q of +231 mb (Stone, IAEA, INDC(NDS)-0833, 2021).", "The isomer shift is against Ru metal, from the density at the nucleus by a straight line that is fitted to the measured shifts of 11 sites. Four of those are complex ions, which we calculated in salts of our own choice. We haven't compared this nucleus's calculated couplings with measured ones."], "caution": "The crystal's structure or ground state is in some doubt; see the notes after the results.", "structure": {"cell": {"a": 3.552, "b": 4.881, "c": 6.956}, "sites": [["Y", "2a", 0, 0, 0], ["Ru", "2c", 0.5, 0.5, 0], ["H", "2d", 0.5, 0, 0.5], ["H", "8l", 0, 0.2559, 0.3383]], "relaxed_in": "r²SCAN", "starting_structure": "a calculated one from the Alexandria database"}, "values": {"sites": {"Ru": {"isomer_shift_mm_per_s": -0.24, "quadrupole_coupling_mm_per_s": 2.01, "Vzz_1e21_V_per_m2": 26.0, "asymmetry": 0.24, "Vzz_axis": "along a (towards a neighbouring H)"}}}, "ground_state": {"method": "r²SCAN", "program": "dft", "energy_above_hull_meV_per_atom": 41, "magnetic_order": "none"}, "notes_on_the_results": {"notes": ["By Löwdin's projections, Ru's d orbitals hold 7.48 electrons, and dxy + dx²−y² − (dxz + dyz)/2 − dz² is +0.19, with z along the axis of Vzz. These counts move charge from anions to cations, so they compare only between sites with like neighbours, and to about 0.03 electron. A positive imbalance makes Vzz more positive, but uneven p orbitals, which aren't counted, often outweigh it.", "The remaining notes are on the crystal's structure and ground state.", "In r²SCAN, a gap as narrow as this crystal's is often half the real one, or less."]}, "run_times": {"this_property": ["r²SCAN single point with electric field gradients (7 atoms, 720 k-points): 5 s on 4 vCPUs (Intel Xeon).", "r²SCAN single point (7 atoms, 720 k-points): 5 s on 4 vCPUs (Intel Xeon).", "Together these used 40 vCPU-seconds."]}}